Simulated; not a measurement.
{"formula": "Y8Sn5Sb", "space_group": "I-4", "property": "Mössbauer parameters", "of": {"nucleus": "121Sb"}, "method": {"name": "r²SCAN", "program": "dft", "known_error": "In our tests its isomer shifts missed 16 measured ones by 0.5 mm/s on average, and its quadrupole couplings missed 83 measured ones of various elements, three of them Sb's, by 10% in the median."}, "notes": ["The parameters are for atoms at rest. Velocities are for the γ ray of 37.13 keV. The coupling is eQVzz, for the ground level's tabulated quadrupole moment Q of −543 mb (Stone, IAEA, INDC(NDS)-0833, 2021).", "The hyperfine field rests on the calculated magnetic order, leaves out its orbital and dipolar parts, and isn't given as a value. At Sb in Pd₂MnSb it was 15% too large (Phys. Rev. C 13, OSTI 7362589).", "The isomer shift is against InSb, from the density at the nucleus by a straight line that is fitted to the measured shifts of 16 sites. In our tests that line put InSb itself at +0.47 mm/s, and not at zero. How well it ranks similar crystals hasn't been tested.", "Spin–orbit coupling is left out, which can move the gradients at and beside Sn and Sb. In our tests it moved some heavy elements' by next to nothing, and Bi's in Bi₂Se₃ by over half.", "The gradients are those of the magnetic state, whose order, uneven filling of the orbitals or slight distortion can give a site a gradient or an asymmetry that the structure's symmetry forbids."], "caution": "The crystal's structure or ground state is in some doubt; see the notes after the results.", "structure": {"cell": {"a": 9.282, "c": 9.286}, "sites": [["Y", "8g", 0.0705, 0.1787, 0.3045], ["Y", "8g", 0.0713, 0.3197, 0.9439], ["Sn", "2a", 0, 0, 0], ["Sn", "8g", 0.1256, 0.2501, 0.6241], ["Sb", "2c", 0, 0.5, 0.25]], "relaxed_in": "r²SCAN", "starting_structure": "a calculated one from the Alexandria database"}, "values": {"sites": {"Sb": {"isomer_shift_mm_per_s": 1.47, "quadrupole_coupling_mm_per_s": -4.16, "Vzz_1e21_V_per_m2": 9.48, "asymmetry": 0, "Vzz_axis": "along c", "contact_hyperfine_field_T": null}}}, "ground_state": {"method": "r²SCAN", "program": "dft", "energy_above_hull_meV_per_atom": 21, "magnetic_order": "ferromagnetic", "kind_of_order_is_decided_in_this_method": false}, "notes_on_the_results": {"notes": ["At Sb the calculation gives a contact hyperfine field of −2.9 T, counted as positive along the crystal's net spin moment.", "By Löwdin's projections, Sb's valence shell holds 1.52 s and 3.93 p electrons, of which the p orbital along the axis of Vzz holds 1.28 electrons, and the two across it 1.33 each on average. These counts move charge from anions to cations, so they compare only between sites with like neighbours, and to about 0.03 electron. In our tests an imbalance of under 0.2 electron followed the gradient poorly. In a few test crystals an s electron was worth about −19 mm/s of shift, and a p electron +1.", "The remaining notes are on the crystal's structure and ground state.", "The magnetic order is undecided, since no order with opposed spins was tried. DFT often gives a metal weak moments that the real one lacks, so this one's may not be real."]}, "run_times": {"this_property": ["r²SCAN single point with electric field gradients, 2 runs (14 atoms, spin-polarised): 54 s (6×6×6 k-mesh) and 89 s (500 k-points) on 16 vCPUs (AMD EPYC).", "r²SCAN single point (14 atoms, 6×6×6 k-mesh, spin-polarised): 67 s on 16 vCPUs (AMD EPYC).", "Together these used 56 vCPU-minutes."]}}